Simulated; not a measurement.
{"title": "Selective deposition: MoCl₅ [molybdenum pentachloride] on a layer of the inhibitor SiMe₃(NMe₂) [(dimethylamino)trimethylsilane] on amorphous Al₂O₃ with 7.2 OH per nm²", "layer": {"each_molecule_binds_by": "SiMe₃(NMe₂) + H* → SiC₃H₉* + C₂H₇N", "molecules_in_the_full_cell": 3, "molecules_per_nm2": 2.7, "note": "The layer is taken as given here, whether or not it would form and last at a process's temperature."}, "notation": "A star marks what is bound to the surface, and an inhibitor's group is written as its formula in square brackets.", "series": [{"series": "Selective deposition: MoCl₅ [molybdenum pentachloride] on a layer of SiMe₃(NMe₂) [(dimethylamino)trimethylsilane] on each surface", "what_changes": "the surface"}, {"series": "Selective deposition: each precursor on a layer of SiMe₃(NMe₂) [(dimethylamino)trimethylsilane] on amorphous Al₂O₃ with 7.2 OH per nm²", "what_changes": "the precursor"}, {"series": "Selective deposition: MoCl₅ [molybdenum pentachloride] on a layer of each inhibitor on amorphous Al₂O₃ with 7.2 OH per nm²", "what_changes": "the inhibitor"}], "method": {"slab": "The slab was cut from a glass that the learned potential PET-MAD-S 1.6 quenched from the melt, and that r²SCAN+rVV10 relaxed to zero stress. Its lower part is held, and carries three split water molecules. That potential placed the water, and annealed the slab, and r²SCAN+rVV10 then chose among several forms. Learned potentials proposed the layer's packing. For this record DFT relaxed all but the 52 held atoms of the slab's 147 (Al₃₆Si₃C₉H₃₈O₆₁), in a periodic cell of 10.36 by 10.70 Å at 90° (1.11 nm²) that is 30 Å high. Those atoms and that height are the full layer's.", "dft": "Plane-wave PAW DFT, with a cutoff of 540 eV (around which the plane waves fade out), the Γ point alone, Gaussian smearing of 0.01 eV and a dipole correction. Each gas is one molecule in a box, at the same cutoff. Structures were converged on r²SCAN+rVV10's own forces, to 0.05 eV/Å, or at worst 0.1, unless a doubt says otherwise, by our optimiser, in which a learned potential only chooses the next point. Each energy is then a single point with a search for lower electronic states, magnetic ones included. The values in HSE06-D3(BJ), optB88-vdW and rev-vdW-DF2 are such single points on r²SCAN+rVV10's structures, and not those methods' own minima or saddles.", "search": "The structures were proposed by the potential PET-MAD (PET-MAD-S 1.6, learned from r²SCAN without spin), with D3(BJ) added. For binding, the whole precursor was dropped on the layer from up to 32 starts, and the lowest were briefly annealed with the layer. A reaction's own start counts as bound too, unless the potential's way in to it has a hump that would hinder it. A lower start behind such a hump is noted, or listed as a reaction if it binds by over 1.8 eV. Each search's energies count from the lowest, in DFT, of a few forms of the layer alone, among them any lower one that it had itself made. These reactions were searched, unless a note says otherwise: up to three sorts with the face itself, at the roomiest places that the layer leaves, and the likeliest of a few sorts of attack on the inhibitor. For each, the precursor was lowered into the layer from up to 32 starts, held with its bonds half made, and annealed. The lowest structures were climbed to saddles, or scanned along those bonds. Where the top was low, the precursor was also drawn back out by stages, to look for a higher point on its way in. DFT then converged the best path's top and its products, but didn't follow the path between them. A saddle has a negative curvature in DFT along the reacting bonds, and may have soft unstable motions besides. Where none was reached, the top is a structure that springs held, without the springs' energy, which can lie above or below the true saddle. Where the way in has a top too, the values are for the one whose free energy at 500 K is estimated to be higher, and each rate takes whichever is higher by its own method and temperature. A second learned potential also annealed some of the best structures, and its structure is used where DFT found that clearly lower. A lower pose or path, or another reaction altogether, may exist.", "states": "All of these are r²SCAN+rVV10's, unless a key names another method. An atom's number is its place in the cell, and a bonded neighbour is any atom within about 1.3 times the sum of the covalent radii, which at a saddle can be a mere contact. Energies count from the surface before the step, with any arriving gas far away. Atoms' moments are Hirshfeld's. A slab's gap and edges are those of the whole thin slab at its k-points, surface states and underside included, so they aren't the material's own. The dipole is the whole cell's, and is positive where its positive end is on top. The room above a site is the mean distance to the inhibitors' nearest heavy atom from points 1.5, 3 and 4.5 Å above it, each counted up to 6 Å. Positions are those of the precursor and the atoms that hold it, with the vacuum along +z.", "rates": "Rates are by transition-state theory, from each named method's energies on r²SCAN+rVV10's structures, with a value for each temperature. The spread is the range of the methods' logarithms. rev-vdW-DF2 and optB88-vdW are close kin, so their agreement shows little. Gases are ideal, with their translation, rigid rotation, symmetry number and spin. Calculated vibrations are r²SCAN+rVV10's harmonic ones, of the whole molecule and of the surface's light atoms that it engages. A small imaginary one counts as real, and any under 50 cm⁻¹ is raised to that. Vibrations from the clean face are r²SCAN+rVV10's harmonic ones for the same sort of state without the inhibitor, so they leave out any entropy that crowding takes. Estimated vibrations come from a rule of ours, which turns a gas's rigid motions into soft vibrations and is fitted to calculated ones, so their prefactors are only typical ones. On 919 calculated states, most of them outside that fit, it misses the free energy's thermal part by 12% on average (about 13-fold in a rate at 280 °C), and by far more with bulky ligands, so it's shifted to match a like calculated state where there is one. Every site is taken to cover 0.2 nm², to match the calculated one, to ignore its neighbours and to trap each molecule that strikes it while it's empty. Desorption follows from that by detailed balance. “At once” marks a constant over kT/h, about 10¹³ s⁻¹, where this theory fails and no spread is given. A reaction's rate is how fast an unreacted site is converted for good, if that were its only reaction. A product can fall back until its by-product leaves, or until a further step uses it up, which is assumed to take a second. Only the time that a site spends unreacted is counted, so a rate can exceed that step's. The rate includes the wait for a molecule, so it can't exceed the collisions, and methods that all reach that limit may still differ on the barrier. Tunnelling, other conformers and a weakly bound molecule's free gliding are left out, so the spread isn't the whole error. These are single steps on an ideal face, and not rates of growth."}, "known_errors": ["This method's transition states missed our check against measurements: r²SCAN+rVV10 put 18 of 19, mostly of small molecules on silicon and metals, lower against the gas than experiments do, and was off by 0.38 eV on average (76% of their mean size, or 3.7 decades in a rate at 250 °C), and rev-vdW-DF2 by 0.30 eV (59%). A second check judged r²SCAN+rVV10's mean errors by pass marks that we fixed beforehand. Its measurements are mostly of small molecules, and its desorptions mostly of weakly bound ones, near 200 K. The 55 free-energy barriers to desorption from metals were 22% off, mostly too high, which passes, but is no better than guessing one value for all (rev-vdW-DF2 was 30% off, mostly too low, and misses). Without Au and Ag r²SCAN+rVV10's error is 32%, which would miss. The 31 on bare oxides and graphite were 18% off, which passes (rev-vdW-DF2 was 29% off, and misses). The 20 prefactors of desorption were 1.5 decades off, mostly too high, which only just passes, but is no better than guessing one value for all. The 16 free-energy barriers to a first reaction on metals were 26% off, mostly too low, which misses (rev-vdW-DF2 was 26% off, mostly too low, and misses). The 14 free-energy barriers to a layer's decomposition on metals were 51% off, mostly too high, which misses, and is no better than guessing one value for all (rev-vdW-DF2 was 50% off, and misses). The worst was four times too high, in a perfect layer that left its fragments no free site, and 3 more layers gave no value. The 10 chances that a precursor reacts at a collision were 4.2 decades off, too high in 8, which misses, and is no better than guessing one value for all (rev-vdW-DF2 was 4.0 decades off, too high in 8, and misses). About half of those references are our estimates from the dose that saturates a face, whereas the calculation is for its best site. The 12 chances that H₂ or CH₄ reacts at a collision with a metal were 1.6 decades off, too high in 12, which passes (rev-vdW-DF2 was 1.0 decades off, too high in 10, and passes). The 43 full layers' densities were 27% off, which misses. On metals the outcome was right for 42 of 43 molecules that react on heating, and 18 of 27 that leave whole, which misses. Another 5 of its slowest cases hadn't ended. No rate was checked for a precursor of Mo, Ru or Hf, on a native oxide, or for any precursor on a layer.", "The layer is one packing in a small periodic cell, on an ideal slab, and a missing molecule repeats in every cell. A real layer has a range of gaps, and boundaries and dirt, and can spread aside to make room. A co-reactant can also change it, as by hydrolysing a silane's remaining ligands. So these numbers don't say whether a real film grows. No barrier in a layer has been checked against a measurement.", "Forty cases on layers were searched again, from another seed and with twice the effort. In r²SCAN+rVV10, 76 bound states moved by 0.06 eV on average (5% of the binding), and three were lower by 0.2 to 0.9 eV. 126 reactions' tops moved by 0.15 eV (13% of their mean distance from the gas's level): 12 were lower by 0.2 to 1.3 eV, and 14 higher by 0.2 to 1.0. So the fastest rate at 250 °C moved over a hundredfold on 17 of 75 faces. Both searches share their potentials and their rules for sites, and can miss the same path.", "Outside the rates, energies are electronic ones, extrapolated to no smearing, with no zero-point, thermal or entropy terms and no spin–orbit coupling. They hold for this slab and coverage, and the slab's size wasn't varied for this case.", "These are calculated steps on ideal slabs, and no forecast of whether or where a film grows, even where the methods agree. A rule that we built on such steps called 22 of 50 published cases of selective deposition rightly (44%), where always saying “no selectivity” gets 25.", "The Al₂O₃ slab isn't in its lowest form. The values here count from the slab as it was prepared, unless they say otherwise."], "doubts": ["This is one patch of 1.1 nm² of one glass, whose sites differ from each other and from other patches'."], "on_the_full_layer": {"the_layer_alone": {"room_above_the_roomiest_site_Å": 3.3, "gap_eV": {"r²SCAN+rVV10": 4.08, "HSE06-D3(BJ)": 4.98}, "band_edges_from_the_vacuum_eV": {"r²SCAN+rVV10": {"highest_filled": -6.45, "lowest_empty": -2.37}, "HSE06-D3(BJ)": {"highest_filled": -7.12, "lowest_empty": -2.15}}, "dipole_e_Å": -0.4}, "binding": {"value": {"quantity": "adsorption energy of the whole precursor, which is negative where it binds", "eV": {"r²SCAN+rVV10": -0.68, "HSE06-D3(BJ)": -0.83, "optB88-vdW": -0.88, "rev-vdW-DF2": -0.58}, "agreement": "The slab's 4 methods with dispersion agree on the sign, and span 0.30 eV, or 44% of r²SCAN+rVV10's value."}, "held_by": "hydrogen bonding of its Cl to the face's H", "shortest_distances_Å": {"its Cl to the face's H": 2.34}, "height_of_its_Mo_above_the_undisturbed_layer's_highest_heavy_atom_Å": 0.6, "bader_charge_of_the_bound_molecule_e": -0.03}, "reactions": [{"sort": "scission of its Mo–Cl bond", "equation": "MoCl₅ → MoCl₄* + Cl*", "outcome": "Its products didn't keep their bonds as DFT relaxed them."}, {"sort": "exchange of its Cl with the face's O–H", "equation": "O–H* + MoCl₅ → O–MoCl₄* + HCl"}, {"sort": "an attack across the Si–O bond that anchors the inhibitor", "equation": "O–[C₃H₉Si]* + MoCl₅ → O–MoCl₄* + [C₃H₉Si]Cl", "outcome": "DFT converged a saddle, which in the learned potential leads from the whole precursor to the products. On the way in between the inhibitors, the potential found no hump that lay above both its own top of the reaction and a level 1.1 eV under the gas.", "values": [{"quantity": "energy of the saddle, from the layer and the gas apart", "eV": {"r²SCAN+rVV10": 0.75, "HSE06-D3(BJ)": 0.61, "optB88-vdW": 0.58, "rev-vdW-DF2": 0.84}, "agreement": "The slab's 4 methods with dispersion agree on the sign, and span 0.26 eV, or 35% of r²SCAN+rVV10's value."}, {"quantity": "barrier, from the bound precursor to the saddle", "eV": {"r²SCAN+rVV10": 1.43, "HSE06-D3(BJ)": 1.44, "optB88-vdW": 1.47, "rev-vdW-DF2": 1.42}, "agreement": "The slab's 4 methods with dispersion span 0.05 eV, or 3% of r²SCAN+rVV10's value."}, {"quantity": "reaction energy with all the products on the surface, from the layer and the gas apart", "eV": {"r²SCAN+rVV10": -1.16, "HSE06-D3(BJ)": -1.47, "optB88-vdW": -1.23, "rev-vdW-DF2": -0.91}, "agreement": "The slab's 4 methods with dispersion agree on the sign, and span 0.56 eV, or 48% of r²SCAN+rVV10's value."}, {"quantity": "reaction energy with its last product in the gas, from the layer and the gas apart", "eV": {"r²SCAN+rVV10": -0.68, "HSE06-D3(BJ)": -0.9, "optB88-vdW": -0.53, "rev-vdW-DF2": -0.54}, "agreement": "The slab's 4 methods with dispersion agree on the sign, and span 0.37 eV, or 54% of r²SCAN+rVV10's value."}], "states": [{"state": "the reaction's top", "energy_eV": 0.75, "lengths_Å": {"Si109–Cl149": 2.44, "Mo148–O105": 1.89, "Si109–O105": 2.2, "Mo148–Cl149": 2.47}, "height_of_its_Mo_above_the_undisturbed_layer's_highest_heavy_atom_Å": -1.0, "other_changes_among_the_surface's_own_bonds": "O79–H106 formed, and O69–H106 and Al75–O79 parted", "bonded_neighbours_Å": {"O105": "Mo148 1.89, Al75 1.92, Si109 2.20", "Si109": "C118 1.85, C110 1.87, C114 1.88, O105 2.20, Cl149 2.44", "Mo148": "O105 1.89, Cl151 2.29, Cl152 2.30, Cl153 2.32, Cl150 2.41, Cl149 2.47", "Cl149": "Si109 2.44, Mo148 2.47"}, "bader_charges_e": {"O105": -1.28, "Si109": 2.87, "Mo148": 2.21, "Cl149": -0.6}, "moments_muB": {"cell": 1.0, "Mo148": 0.82}, "gap_eV": {"r²SCAN+rVV10": 0.87, "HSE06-D3(BJ)": 2.02}, "dipole_e_Å": -0.43}, {"state": "the products on the surface", "energy_eV": -1.16, "lengths_Å": {"Si109–Cl149": 2.1, "Mo148–O105": 1.75, "Si109–O105": 4.58, "Mo148–Cl149": 4.09}, "height_of_its_Mo_above_the_undisturbed_layer's_highest_heavy_atom_Å": -0.8, "bonded_neighbours_Å": {"O105": "Mo148 1.75, Al75 1.89", "Si109": "C114 1.85, C110 1.85, C118 1.85, Cl149 2.10", "Mo148": "O105 1.75, Cl152 2.27, Cl153 2.30, Cl151 2.31, Cl150 2.37", "Cl149": "Si109 2.10"}, "bader_charges_e": {"O105": -1.08, "Si109": 2.95, "Mo148": 2.21, "Cl149": -0.8}, "moments_muB": {"cell": 1.0, "Mo148": 0.79}, "gap_eV": {"r²SCAN+rVV10": 1.37, "HSE06-D3(BJ)": 2.6}, "dipole_e_Å": -0.77}, {"state": "the surface without what leaves", "energy_eV": -0.68, "lengths_Å": {"Mo148–O105": 1.74}, "height_of_its_Mo_above_the_undisturbed_layer's_highest_heavy_atom_Å": -1.0, "bonded_neighbours_Å": {"O105": "Mo148 1.74, Al75 1.85", "Mo148": "O105 1.74, Cl151 2.27, Cl150 2.28, Cl152 2.31, Cl153 2.40"}, "bader_charges_e": {"O105": -1.09, "Mo148": 2.22}, "moments_muB": {"cell": 1.0, "Mo148": 0.78}, "gap_eV": {"r²SCAN+rVV10": 1.23, "HSE06-D3(BJ)": 2.48}, "dipole_e_Å": -0.94}]}], "rates": {"celsius": [250, 400, 550], "gas_pressure_Pa": 10, "log10_collisions_with_a_site_per_second": [4.1, 4.1, 4.0], "the_whole_molecule": {"vibrations": "estimated", "entropy_of_adsorption_J_per_mol_K_at_400_C_and_1_bar": -166, "desorption": {"log10_prefactor_per_second_at_400_C": 16.5, "arrhenius_activation_energy_eV_at_400_C": {"r²SCAN+rVV10": 0.53, "optB88-vdW": 0.74, "HSE06-D3(BJ)": 0.69}, "log10_rate_constant_per_second": {"r²SCAN+rVV10": [11.4, 12.6, "at once"], "rev-vdW-DF2": [12.3, "at once", "at once"], "optB88-vdW": [9.4, 11.0, 12.0], "HSE06-D3(BJ)": [9.9, 11.4, 12.3], "spread": [2.9, null, null]}}, "log10_share_of_sites_taken_if_it_did_not_react": {"r²SCAN+rVV10": [-7.2, -8.5, -9.2], "rev-vdW-DF2": [-8.2, -9.2, -9.8], "optB88-vdW": [-5.3, -6.9, -8.0], "HSE06-D3(BJ)": [-5.7, -7.3, -8.3], "spread": [2.9, 2.3, 1.8]}}, "reactions": [{"equation": "O–H* + MoCl₅ → O–MoCl₄* + HCl"}, {"equation": "O–[C₃H₉Si]* + MoCl₅ → O–MoCl₄* + [C₃H₉Si]Cl, where the inhibitor's group is in square brackets", "vibrations": "calculated and estimated", "over_its_transition_state_from_the_bound_molecule": {"log10_prefactor_per_second_at_400_C": 11.0, "log10_rate_constant_per_second": {"r²SCAN+rVV10": [-2.7, 0.4, 2.3], "rev-vdW-DF2": [-2.7, 0.4, 2.3], "optB88-vdW": [-3.1, 0.1, 2.1], "HSE06-D3(BJ)": [-2.8, 0.2, 2.2], "spread": [0.4, 0.3, 0.2]}}, "log10_rate_per_site_per_second_if_it_were_the_only_reaction": {"r²SCAN+rVV10": [-9.9, -8.1, -6.9], "rev-vdW-DF2": [-10.9, -8.8, -7.5], "optB88-vdW": [-8.3, -6.9, -5.9], "HSE06-D3(BJ)": [-8.6, -7.1, -6.1], "spread": [2.6, 1.9, 1.6]}}]}}, "on_the_layer_with_one_molecule_missing": {"doubts": ["Some of these results are doubtful; see the notes after them."], "the_layer_alone": {"room_above_the_roomiest_site_Å": 4.3, "gap_eV": {"r²SCAN+rVV10": 4.16, "HSE06-D3(BJ)": 5.06}, "band_edges_from_the_vacuum_eV": {"r²SCAN+rVV10": {"highest_filled": -6.48, "lowest_empty": -2.32}, "HSE06-D3(BJ)": {"highest_filled": -7.15, "lowest_empty": -2.1}}, "dipole_e_Å": -0.36}, "binding": {"value": {"quantity": "adsorption energy of the whole precursor, which is negative where it binds", "eV": {"r²SCAN+rVV10": -1.44, "HSE06-D3(BJ)": -1.56, "optB88-vdW": -1.56, "rev-vdW-DF2": -1.22}, "agreement": "The slab's 4 methods with dispersion agree on the sign, and span 0.34 eV, or 24% of r²SCAN+rVV10's value."}, "held_by": "bonding of its Mo to the face's O and hydrogen bonding of its Cl to the face's H", "shortest_distances_Å": {"its Cl to the face's H": 2.11, "its Mo to the face's O": 2.12}, "height_of_its_Mo_above_the_undisturbed_layer's_highest_heavy_atom_Å": -1.2, "bader_charge_of_the_bound_molecule_e": -0.2}, "reactions": [{"sort": "scission of its Mo–Cl bond", "equation": "MoCl₅ → MoCl₄* + Cl*"}, {"sort": "exchange of its Cl with the face's O–H", "equation": "O–H* + MoCl₅ → O–MoCl₄* + HCl", "outcome": "DFT converged a saddle, which in the learned potential leads from the whole precursor to the products. On the way in between the inhibitors, the potential found no hump that lay above both its own top of the reaction and a level 1.1 eV under the gas.", "values": [{"quantity": "energy of the saddle, from the layer and the gas apart", "eV": {"r²SCAN+rVV10": -1.29, "HSE06-D3(BJ)": -1.56, "optB88-vdW": -1.51, "rev-vdW-DF2": -1.22}, "agreement": "The slab's 4 methods with dispersion agree on the sign, and span 0.34 eV, or 26% of r²SCAN+rVV10's value."}, {"quantity": "barrier, from the bound precursor to the saddle", "eV": {"r²SCAN+rVV10": 0.15, "HSE06-D3(BJ)": 0.01, "optB88-vdW": 0.04, "rev-vdW-DF2": 0.0}, "agreement": "The slab's 4 methods with dispersion span 0.15 eV, or 100% of r²SCAN+rVV10's value."}, {"quantity": "that top less the same reaction's on the clean face, each from its own reactants apart, in its own cell and at its own best site, which needn't be the same one", "eV": {"r²SCAN+rVV10": 0.02, "HSE06-D3(BJ)": -0.11, "optB88-vdW": -0.29, "rev-vdW-DF2": -0.21}, "agreement": "The slab's 4 methods with dispersion lie on both sides of zero, and span 0.31 eV."}, {"quantity": "reaction energy with all the products on the surface, from the layer and the gas apart", "eV": {"r²SCAN+rVV10": -1.89, "HSE06-D3(BJ)": -2.25, "optB88-vdW": -2.08, "rev-vdW-DF2": -1.71}, "agreement": "The slab's 4 methods with dispersion agree on the sign, and span 0.54 eV, or 29% of r²SCAN+rVV10's value."}, {"quantity": "reaction energy with its last product in the gas, from the layer and the gas apart", "eV": {"r²SCAN+rVV10": -1.45, "HSE06-D3(BJ)": -1.78, "optB88-vdW": -1.55, "rev-vdW-DF2": -1.29}, "agreement": "The slab's 4 methods with dispersion agree on the sign, and span 0.49 eV, or 34% of r²SCAN+rVV10's value."}], "states": [{"state": "the reaction's top", "energy_eV": -1.29, "lengths_Å": {"H108–Cl138": 1.46, "Mo136–O107": 1.73, "O107–H108": 1.32, "Mo136–Cl138": 3.82}, "height_of_its_Mo_above_the_undisturbed_layer's_highest_heavy_atom_Å": -0.7, "other_changes_among_the_surface's_own_bonds": "Al73–O107 parted", "bonded_neighbours_Å": {"O107": "Mo136 1.73", "H108": "Cl138 1.46", "Mo136": "O107 1.73, Cl141 2.25, Cl139 2.27, Cl140 2.31, Cl137 2.46", "Cl138": "H108 1.46, Al89 2.42"}, "bader_charges_e": {"O107": -0.91, "H108": 0.51, "Mo136": 2.21, "Cl138": -0.59}, "moments_muB": {"cell": 1.0, "Mo136": 0.79}, "gap_eV": {"r²SCAN+rVV10": 1.34, "HSE06-D3(BJ)": 2.59}, "dipole_e_Å": -1.16}, {"state": "the products on the surface", "energy_eV": -1.89, "lengths_Å": {"H108–Cl138": 1.3, "Mo136–O107": 1.72, "O107–H108": 4.29, "Mo136–Cl138": 5.07}, "height_of_its_Mo_above_the_undisturbed_layer's_highest_heavy_atom_Å": -1.6, "bonded_neighbours_Å": {"O107": "Mo136 1.72, Al73 2.04", "H108": "Cl138 1.30", "Mo136": "O107 1.72, Cl139 2.28, Cl141 2.29, Cl140 2.33, Cl137 2.38", "Cl138": "H108 1.30"}, "bader_charges_e": {"O107": -1.01, "H108": 0.34, "Mo136": 2.21, "Cl138": -0.37}, "moments_muB": {"cell": 1.0, "Mo136": 0.8}, "gap_eV": {"r²SCAN+rVV10": 1.54, "HSE06-D3(BJ)": 2.76}, "dipole_e_Å": -0.94}, {"state": "the surface without what leaves", "energy_eV": -1.45, "lengths_Å": {"Mo136–O107": 1.73}, "height_of_its_Mo_above_the_undisturbed_layer's_highest_heavy_atom_Å": -1.6, "bonded_neighbours_Å": {"O107": "Mo136 1.73, Al73 1.98", "Mo136": "O107 1.73, Cl141 2.27, Cl139 2.27, Cl140 2.30, Cl137 2.43"}, "bader_charges_e": {"O107": -1.05, "Mo136": 2.21}, "moments_muB": {"cell": 1.0, "Mo136": 0.79}, "gap_eV": {"r²SCAN+rVV10": 1.38, "HSE06-D3(BJ)": 2.63}, "dipole_e_Å": -0.92}], "positions_Å": {"the reaction's top": "Al89 7.65 5.63 15.38; O107 4.79 7.39 17.72; H108 5.74 6.48 17.63; Mo136 4.70 8.29 19.20; Cl137 4.99 10.40 17.96; Cl138 6.83 5.52 17.66; Cl139 2.79 9.16 20.05; Cl140 4.40 6.42 20.53; Cl141 6.64 8.71 20.27"}}, {"sort": "an attack across the Si–O bond that anchors the inhibitor", "equation": "O–[C₃H₉Si]* + MoCl₅ → O–MoCl₄* + [C₃H₉Si]Cl"}], "rates": {"celsius": [250, 400, 550], "gas_pressure_Pa": 10, "log10_collisions_with_a_site_per_second": [4.1, 4.1, 4.0], "the_whole_molecule": {"vibrations": "estimated", "entropy_of_adsorption_J_per_mol_K_at_400_C_and_1_bar": -177, "desorption": {"log10_prefactor_per_second_at_400_C": 17.1, "arrhenius_activation_energy_eV_at_400_C": {"r²SCAN+rVV10": 1.45, "rev-vdW-DF2": 1.23, "optB88-vdW": 1.57, "HSE06-D3(BJ)": 1.58}, "log10_rate_constant_per_second": {"r²SCAN+rVV10": [3.1, 6.3, 8.2], "rev-vdW-DF2": [5.2, 7.9, 9.6], "optB88-vdW": [1.9, 5.4, 7.5], "HSE06-D3(BJ)": [1.9, 5.3, 7.5], "spread": [3.3, 2.6, 2.1]}}, "log10_share_of_sites_taken_if_it_did_not_react": {"r²SCAN+rVV10": [0.0, -2.2, -4.2], "rev-vdW-DF2": [-1.1, -3.8, -5.5], "optB88-vdW": [0.0, -1.3, -3.4], "HSE06-D3(BJ)": [0.0, -1.3, -3.4], "spread": [1.1, 2.5, 2.1]}}, "reactions": [{"equation": "O–H* + MoCl₅ → O–MoCl₄* + HCl", "vibrations": "calculated and from the clean face and estimated", "over_its_transition_state_from_the_bound_molecule": {"log10_prefactor_per_second_at_400_C": 13.2, "arrhenius_activation_energy_eV_at_400_C": {"r²SCAN+rVV10": 0.15, "optB88-vdW": 0.05, "HSE06-D3(BJ)": 0.01}, "log10_rate_constant_per_second": {"r²SCAN+rVV10": [11.8, 12.1, 12.3], "rev-vdW-DF2": ["at once", "at once", 13.2], "optB88-vdW": [12.8, 12.8, 12.9], "HSE06-D3(BJ)": ["at once", 13.1, 13.2], "spread": [null, null, 0.9]}}, "log10_reverse_rate_constant_per_second": {"r²SCAN+rVV10": [7.9, 9.0, 9.6], "rev-vdW-DF2": [9.0, 9.8, 10.3], "optB88-vdW": [8.3, 9.2, 9.8], "HSE06-D3(BJ)": [7.0, 8.2, 9.0], "spread": [2.0, 1.6, 1.3]}, "desorption_of_its_by_product": {"log10_prefactor_per_second_at_400_C": 14.8, "arrhenius_activation_energy_eV_at_400_C": {"r²SCAN+rVV10": 0.35, "rev-vdW-DF2": 0.32, "optB88-vdW": 0.43, "HSE06-D3(BJ)": 0.38}, "log10_rate_constant_per_second": {"r²SCAN+rVV10": [11.5, 12.3, 12.7], "rev-vdW-DF2": [11.7, 12.4, 12.8], "optB88-vdW": [10.7, 11.6, 12.2], "HSE06-D3(BJ)": [11.1, 12.0, 12.5], "spread": [1.0, 0.8, 0.6]}}, "log10_chance_that_a_colliding_molecule_reacts_before_it_leaves": {"r²SCAN+rVV10": [0.0, 0.0, 0.0], "rev-vdW-DF2": [0.0, 0.0, 0.0], "optB88-vdW": [0.0, 0.0, 0.0], "HSE06-D3(BJ)": [0.0, 0.0, 0.0], "spread": [0.0, 0.0, 0.0]}, "log10_rate_per_site_per_second_if_it_were_the_only_reaction": {"r²SCAN+rVV10": [4.1, 4.1, 4.0], "rev-vdW-DF2": [4.1, 4.1, 4.0], "optB88-vdW": [4.1, 4.1, 4.0], "HSE06-D3(BJ)": [4.1, 4.1, 4.0], "spread": [0.0, 0.0, 0.0]}}, {"equation": "O–[C₃H₉Si]* + MoCl₅ → O–MoCl₄* + [C₃H₉Si]Cl, where the inhibitor's group is in square brackets", "vibrations": "estimated", "over_its_transition_state_from_the_bound_molecule": {"log10_prefactor_per_second_at_400_C": 13.2, "log10_rate_constant_per_second": {"r²SCAN+rVV10": [-2.9, 0.7, 3.0], "rev-vdW-DF2": [-1.7, 1.6, 3.7], "optB88-vdW": [-2.2, 1.2, 3.4], "HSE06-D3(BJ)": [-2.2, 1.2, 3.4], "spread": [1.2, 0.9, 0.7]}}, "log10_rate_per_site_per_second_if_it_were_the_only_reaction": {"r²SCAN+rVV10": [-3.0, -1.5, -1.2], "rev-vdW-DF2": [-2.8, -2.2, -1.8], "optB88-vdW": [-2.2, -0.1, 0.0], "HSE06-D3(BJ)": [-2.2, 0.0, 0.0], "spread": [0.8, 2.2, 1.8]}}]}, "notes_on_the_results": {"doubts": ["D3's coefficients for Mo switch near these structures, by a step of about 0.10 eV for each such atom, so HSE06-D3(BJ)'s values are less sure."]}}, "run_times": ["annealing of the layer with the learned potential PET-MAD and D3(BJ), 2 runs (135 to 147 atoms): 353 to 649 s each on 16 vCPUs (AMD EPYC, Intel Xeon).", "search for the precursor's poses on the layer with the learned potential PET-MAD and D3(BJ), 2 runs (141 to 153 atoms): 799 to 1,140 s each on 16 vCPUs (AMD EPYC).", "search for the precursor's reaction in the layer with the learned potential PET-MAD and D3(BJ), 6 runs (141 to 153 atoms): 1,669 to 4,084 s each on 16 vCPUs (AMD EPYC, Intel Xeon).", "r²SCAN+rVV10 relaxation of a molecule in the DFT code, with the learned potential PET-MAD choosing the steps, 4 runs (2 to 14 atoms): 15 to 104 s each on 8 vCPUs (AMD EPYC).", "r²SCAN+rVV10 single point of a molecule in the DFT code, with a search for lower electronic states, 4 runs (2 to 14 atoms): 16 to 59 s each on 8 vCPUs (AMD EPYC).", "r²SCAN+rVV10 relaxation, with the learned potential PET-MAD choosing the steps, 24 runs (127 to 153 atoms): 26 to 621 s each on 16 vCPUs (AMD EPYC, Intel Xeon).", "anneals by molecular dynamics, and relaxations with a learned potential, and not DFT, 6 runs (141 to 153 atoms): 115 to 173 s each on one shared H100.", "r²SCAN+rVV10 single point, with a search for lower electronic states, 16 runs (127 to 153 atoms): 55 to 340 s each on 16 vCPUs (AMD EPYC, Intel Xeon).", "r²SCAN+rVV10 search for a saddle in the DFT code, with the learned potential PET-MAD choosing the steps, 4 runs (141 to 153 atoms): 200 to 332 s each on 16 vCPUs (AMD EPYC).", "rev-vdW-DF2 single point, with a search for lower electronic states, 2 runs (135 to 147 atoms): 52 to 55 s each on 16 vCPUs (AMD EPYC).", "optB88-vdW single point, with a search for lower electronic states, 2 runs (135 to 147 atoms): 37 to 46 s each on 16 vCPUs (AMD EPYC).", "HSE06-D3(BJ) single point, with a search for lower electronic states, 2 runs (135 to 147 atoms): 12 to 17 s each on one H200.", "rev-vdW-DF2 single point of a molecule in the DFT code, with a search for lower electronic states, 4 runs (2 to 14 atoms): 15 to 36 s each on 8 vCPUs (AMD EPYC).", "optB88-vdW single point of a molecule in the DFT code, with a search for lower electronic states, 4 runs (2 to 14 atoms): 11 to 37 s each on 8 vCPUs (AMD EPYC).", "HSE06-D3(BJ) single point of a molecule in the DFT code, with a search for lower electronic states (6 atoms): 16 s on one H200.", "HSE06-D3(BJ) single point of a molecule in the DFT code, with a search for lower electronic states, 3 runs (2 to 14 atoms): 14 to 48 s each on 8 vCPUs (AMD EPYC).", "rev-vdW-DF2 single points on 7 structures in the DFT code, with a search for lower electronic states, 2 runs (141 to 153 atoms): 635 to 826 s each on 16 vCPUs (AMD EPYC, Intel Xeon).", "optB88-vdW single points on 7 structures in the DFT code, with a search for lower electronic states, 2 runs (141 to 153 atoms): 617 to 825 s each on 16 vCPUs (AMD EPYC).", "HSE06-D3(BJ) single points on 7 structures in the DFT code, with a search for lower electronic states (153 atoms): 138 s on one H200.", "r²SCAN+rVV10 force constants by finite differences in the DFT code, 7 runs (135 to 153 atoms): 163 to 1,395 s each on 16 vCPUs (AMD EPYC, Intel Xeon).", "r²SCAN+rVV10 force constants by finite differences in the DFT code (6 atoms): 446 s on 8 vCPUs (AMD EPYC).", "HSE06-D3(BJ) single points on 7 structures in the DFT code, with a search for lower electronic states (141 atoms): 128 s on one H100."]}